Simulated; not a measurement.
{"formula": "CaMn2O4", "space_group": "P-1", "property": "relaxed structure and formation energy", "method": {"name": "r²SCAN+U (U = 1.7 eV on Mn)", "program": "our DFT code", "known_error": "On oxides and halides with a U in our tests, it missed measured formation enthalpies by 0.03 eV per atom and volumes by 1% on average. Its competing phases and elements may have used any of our builds. Put on one zero, their energies agreed within 0.13 meV per atom in nine of ten, but about one magnetic run in fifty ended in another state."}, "notes": ["A learned potential took the relaxation's first steps, and DFT finished it. No distortion of lower symmetry was looked for, except any that an order of spins or orbitals brings, so the crystal may be unstable against one.", "The hull is built from a list of measured and predicted phases of these elements, in the same method. Most of those were relaxed by a learned potential and then loosely by DFT, which in a few left the potential's cell as it was.", "The energies of the metals with a U, and of O₂, F₂ and Cl₂, each have a shift that is fitted to measured formation enthalpies.", "A label such as O1 counts that element's sites, in the structure's order.", "The formation energy is relative to fcc Ca, Mn's fitted energy and O₂'s fitted energy.", "In our tests on oxides, the gap in r²SCAN with a U missed measured ones by 0.5 eV on average, and was about as often too wide as too narrow.", "r²SCAN+U can choose the wrong magnetic order, or give one to a crystal that really has none."], "caution": "Some of these results are doubtful; see the notes after them.", "values": {"formation_energy_eV_per_atom": -2.405, "energy_above_hull_meV_per_atom": 65, "band_gap_eV": 2.09, "gap_is_direct": false, "least_direct_gap_eV": 2.17, "density_g_per_cm3": 4.06, "volume_Å3_per_atom": 12.49, "magnetic_order": "antiferromagnetic", "kind_of_order_is_decided_in_this_method": true, "net_moment_μB_per_formula_unit": 0.0, "dimensions_of_bonding": 3, "is_polar": false, "nearest_neighbours_Å": {"Mn–O": 1.9, "Ca–O": 2.35}, "neighbours": {"Ca": "6 O (2 at 2.35, 2 at 2.36 and 2 at 2.41 Å) [CaO₆ octahedron, angles 68 to 112°]", "Mn": "5 O (4 at 1.90 to 1.95 and 1 at 2.19 Å) [MnO₅ square pyramid; 1 more O at 2.84 Å]", "O1": "3 Mn (1 at 1.92, 1 at 1.93 and 1 at 2.19 Å, the nearest two 97° apart) and 1 Ca at 2.41 Å", "O2": "2 Mn at 1.90 and 1.95 Å (94° apart) and 2 Ca at 2.35 and 2.36 Å"}, "shortest_distances_of_other_pairs_Å": {"Mn–Mn": 2.83, "Ca–Mn": 2.99, "Ca–Ca": 3.28}, "lowest_mixture_of_other_formulas": [{"formula": "Mn3O4", "space_group": "I4_1/amd", "share_of_atoms": 0.5, "formation_energy_eV_per_atom": -2.061}, {"formula": "Ca2MnO4", "space_group": "I4_1/acd", "share_of_atoms": 0.5, "formation_energy_eV_per_atom": -2.784, "structure_is_from": "the Materials Project"}], "energy_above_that_mixture_meV_per_atom": 18}, "measured": ["Measured on CaMn2O4 (marokite, Pbcm): density 4.64 g/cm³ (measured specific gravity).", "Measured on CaMn2O4 (marokite, Pbcm): density 4.63 g/cm³ (calculated from X-ray cell).", "Measured on CaMn2O4 (Pbcm): volume 10.89 Å³/atom (293 K, diffraction).", "Measured on CaMn2O4 (Pbcm): volume 10.82 Å³/atom (20 K, diffraction)."], "structure": {"cell": {"a": 3.283, "b": 4.982, "c": 5.858, "alpha": 68.21, "beta": 80.29, "gamma": 82.44}, "sites": [["Ca", "1a", 0, 0, 0], ["Mn", "2i", 0.3056, 0.2812, 0.461], ["O", "2i", 0.1443, 0.4715, 0.6983], ["O", "2i", 0.4064, 0.0223, 0.285]], "relaxed_in": "r²SCAN+U (U = 1.7 eV on Mn)", "before_relaxation": {"source": "a calculated one from the Alexandria database", "space_group": "P-1", "cell": {"a": 3.319, "b": 5.101, "c": 5.945, "alpha": 67.62, "beta": 80.14, "gamma": 82.51}, "sites": [["Ca", "1a", 0, 0, 0], ["Mn", "2i", 0.3017, 0.2803, 0.4597], ["O", "2i", 0.1474, 0.4683, 0.6985], ["O", "2i", 0.4056, 0.0228, 0.2838]]}}, "repeats": [{"of": "relaxation and ground state", "report": ["VASP relaxed CaMn₂O₄ again in r²SCAN+U, from our DFT code's structure and magnetic order, with VASP's own PAW files. Our DFT code's values are in brackets.", "It has space group P-1, with a = 3.274 Å (3.283 Å), b = 4.983 Å (4.982 Å), c = 5.863 Å (5.858 Å), α = 68.18° (68.21°), β = 80.16° (80.29°), γ = 82.59° (82.44°), and no atom shifted by more than 0.007 Å within the cell.", "Formation energy: −2.426 eV per atom (−2.405).", "Volume: 12.47 Å³ per atom (12.49).", "Gap: 2.13 eV (2.09).", "Largest site moment: 3.28 μB (3.27).", "VASP's U acts within its atomic spheres, on other orbitals than our DFT code's, so the codes differ more than they would without a U. VASP's fitted energies for Mn and O were matched to our DFT code's results, so the formation energies agree partly by construction.", "The repeat ended in the magnetic order that it was started in.", "VASP can't search for the lowest filling of the d orbitals, so it was started from the one that our DFT code found, and kept that. Started from free atoms instead, it finds the same filling."], "run_times": {"this_calculation": ["The learned potential PET-OMat, finite-difference Hessian to precondition DFT's relaxation (7 atoms): 8 s on 4 vCPUs (Intel Xeon)."]}}], "notes_on_the_results": {"notes": ["Through its 6 O, Ca shares edges with 2 Ca and 2 Mn, and corners with 10 Mn. Through its 5 O, Mn shares edges with 1 Ca and 3 Mn, and corners with 5 Ca and 2 Mn (Mn–O–Mn 106°).", "The crystal lies 65 meV per atom above another structure of this formula, a measured one (COD 9012372) in space group Pbcm. That structure has a formation energy of −2.469 eV per atom and 10.9 Å³ per atom, and is listed with 28 atoms in its primitive cell. On its own mesh of k-points, that structure's gap is 2.2 eV in r²SCAN+U (a full calculation may find another magnetic order, and a gap that differs by about 1 eV).", "Occupations of the d shells' natural orbitals, out of 1 for each spin, with U = 1.7 eV on Mn: Mn, majority 1.00, 0.99 × 2, 0.98, 0.47 and minority 0.26, 0.13, 0.10, 0.09, 0.08.", "The electrons with a U may settle in several states, and this is the lowest that a search found in this cell.", "The band gap is indirect, from a point near k = (0.04, −0.24, 0.39) to the zone-boundary point k = (0, 0.5, 0.5). The least direct gap lies at a point near k = (−0.05, 0.41, 0.52). Here k is in the reciprocal axes of the conventional cell."]}, "run_times": {"relaxation_and_ground_state": ["The learned potential PET-OMat, first guess at the structure, which DFT may not use (7 atoms): 8 s on 4 vCPUs (AMD EPYC).", "Our DFT code, r²SCAN+U single point, 23 runs (spin-polarised): from 8 s (7 atoms, 120 k-points, light settings) to 18 s (14 atoms, 60 k-points, light settings) on 4 vCPUs, summing to 4.6 min.", "Our DFT code, r²SCAN+U single point, 2 runs (7 atoms, 462 k-points, spin-polarised): 9 to 14 s each on 16 vCPUs.", "Our DFT code, r²SCAN+U search for the lowest filling of the orbitals, 2 runs (7 atoms, 30 k-points, spin-polarised, light settings): 9 to 18 s each on 4 vCPUs (Intel Xeon).", "Our DFT code, r²SCAN+U relaxation, 2 runs (7 atoms, 112 k-points, spin-polarised, 7 steps): 11 to 15 s each on 16 vCPUs.", "Our DFT code, r²SCAN+U single point with band energies, 3 runs (7 atoms, 462 k-points, spin-polarised): from 14 s (bands at 402 k-points) to 23 s (bands at 15 k-points) on 16 vCPUs, summing to 59 s.", "Together these used 49 vCPU-minutes."]}}